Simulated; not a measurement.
{"material": "P6₃/mmc Ti₂AlC(0001) on C2/m TaAs₂(20-1)", "family": "joints between two conductors", "design": {"substrate": "TaAs2", "film": "Ti2AlC", "fit": 1}, "method": "One abrupt interface between two stoichiometric slabs in vacuum, at 0 K, with the film strained to the substrate. Indices are on the axes of each space group's standard setting. Each crystal was relaxed beforehand in r²SCAN+rVV10 in VASP. The learned potential PET-MAD ranked its faces and endings, and with D3 chose the arrangement, and but for magnetic metals and some other magnets set the film's thinning and inner displacements and each slab's far face, which DFT holds as they are. r²SCAN+rVV10 in our DFT code (PAW, 480 eV, dipole correction) relaxed up to 6 Å on each side of the interface, and the same atoms of each slab alone, for up to three pairs of endings. The values are those of the pair with the highest work of separation less the cost of its two cuts, which is the potential's less what the bare slabs gain in DFT.", "check_against_measurements": {"summary": "The works were compared with published values for 30 pairs. The 6 pairs of solid elements, whose values rest on estimated surface energies, were 0.27 J/m² off (root mean square), but the 24 of a metal on a carbide, nitride or boride, mostly measured as liquid drops and then raised by 28% (the median by which the solid metals' calculated surface energies exceed their liquids' measured surface tensions), were 1.3 J/m² too high on average, and their differences hardly beat predicting none (1.15 against 1.26 J/m²). The work functions of 41 faces, nearly all of elements, were 0.31 eV off, and 0.11 eV too low on average. Works between other compounds, and the distance, are unchecked. About a fifth of the library was added after this comparison: most of its magnets, ordered alloys and semimetals, every crystal of over 24 atoms, and those with Pr, Nd or a noble gas.", "properties": {"work of separation": {"bar": "missed, with an error in a change of 1.18 J/m², against a bar of 0.45 and 1.44 for predicting no change", "least_change_taken_as_resolved": "1.45 J/m²"}, "contact potential": {"bar": "missed, with an error in a change of 0.41 eV, against a bar of 0.30 and 0.82 for predicting no change", "least_change_taken_as_resolved": "0.45 eV"}}}, "warnings": ["Nothing tests how far the two crystals would react in time, or whether this interface could be grown. Other faces, endings or oxygen contents can give very different values."], "caution": "Some of these results are doubtful; see the notes after them.", "substrate": {"formula": "TaAs2", "space_group": "C2/m", "lattice_lengths_A": [9.348, 3.406, 7.78], "face": "(20-1)", "cells_in_the_ending": 1, "outer_planes_before_relaxing": "As₂, Ta at 0.8 Å, Ta at 1.9 Å, As₂ at 2.6 Å", "on_the_relaxed_bare_face": "each element's outermost atom lies at a depth of 0.0 Å for As and 0.9 Å for Ta", "bare_work_function_eV": 5.2}, "film": {"formula": "Ti2AlC", "space_group": "P6_3/mmc", "lattice_lengths_A": [3.052, 3.052, 13.682], "face": "(0001)", "cells_in_the_ending": 1, "outer_planes_before_relaxing": "Ti, C at 1.1 Å, Ti at 2.3 Å", "on_the_relaxed_bare_face": "each element's outermost atom lies at a depth of 0.0 Å for Ti, 1.1 Å for C and 4.5 Å for Al", "note": "The lattice lengths are the unstrained crystal's, and the bare levels the strained film's.", "bare_work_function_eV": 4.81}, "fit": "14 cells of Ti₂AlC(0001) on 5 of TaAs₂(20-1), with [01-10] along [152], in 115.8 Å² and 202 atoms; the film is strained by +3.6% and −1.0% in the plane and −0.6% along its normal", "values": {"work_of_separation_J_per_m2": 4.52, "shortest_distance_across_A": 2.47, "contact_potential_eV": -0.39}, "standard_errors": {}, "definitions": {"work_of_separation_J_per_m2": "The energy to part the interface into two relaxed slabs, with the film still strained.", "shortest_distance_across_A": "The shortest distance between an atom of the substrate and one of the film.", "contact_potential_eV": "The film's work function less the substrate's, on the bare faces that join."}, "search": ["the learned potential PET-MAD, with D3's dispersion, relaxed 32 placings of 2 pairs of endings, and has a work of separation of 4.79 J/m² for this one", "TaAs₂ ends, before relaxing and in one cell of its face, in As₂, Ta at 0.8 Å, Ta at 1.9 Å, As₂ at 2.6 Å", "Ti₂AlC ends, before relaxing and in one cell of its face, in Ti, C at 1.1 Å, Ti at 2.3 Å"], "other_endings": [], "bonding": "shortest distance across 2.47 Å (Ti–As, the film's atom first); contacts within 1.17 times their covalent radii and 0.7 Å of both atoms' shortest: Ti–As 23.3 per nm² at 2.47–3.11 Å, Ti–Ta 4.3 per nm² at 3.12–3.29 Å", "structure": {"cell_A": [[-8.515, -6.801, 0.0], [8.515, -6.801, 0.0], [0.0, 0.0, 38.4]], "symbols": "As As Ta Ta As As As As Ta Ta As As As As Ta Ta As As As As Ta Ta As As As As Ta Ta As As As As Ta Ta As As As As Ta Ta As As As As Ta Ta As As As As Ta Ta As As As As Ta Ta As As As As Ta Ta As As As As Ta Ta As As As As Ta Ta As As As As Ta Ta As As As As Ta Ta As As Al Ti C Ti Al Ti C Ti Al Ti C Ti Al Ti C Ti Al Ti C Ti Al Ti C Ti Al Ti C Ti Al Ti C Ti Al Ti C Ti Al Ti C Ti Al Ti C Ti Al Ti C Ti Al Ti C Ti Al Ti C Ti Al Ti C Ti Al Ti C Ti Al Ti C Ti Al Ti C Ti Al Ti C Ti Al Ti C Ti Al Ti C Ti Al Ti C Ti Al Ti C Ti Al Ti C Ti Al Ti C Ti Al Ti C Ti Al Ti C Ti Al Ti C Ti", "substrate_atoms": 90, "positions_from_the_learned_potential_A": [[3.41, -7.47, 6.58], [-5.11, -4.42, 6.78], [5.11, -9.34, 7.46], [-5.11, -6.53, 8.49], [-3.41, -4.59, 9.1], [3.41, -8.49, 9.36], [-5.11, -6.8, 11.22], [-3.41, -3.91, 11.44], [3.41, -8.76, 12.04], [-3.41, -5.96, 13.14], [3.41, -10.81, 13.74], [5.11, -7.92, 13.97], [-3.39, -6.22, 15.83], [3.45, -10.14, 16.06], [5.16, -8.23, 16.67], [-5.12, -5.36, 17.7], [-3.26, -3.5, 18.55], [3.43, -7.46, 18.53], [6.81, -7.47, 6.58], [-1.7, -4.42, 6.78], [-0.0, -2.54, 7.46], [-1.7, -6.53, 8.49], [-0.0, -4.59, 9.1], [-1.7, -1.69, 9.36], [-1.7, -6.8, 11.22], [-0.0, -3.91, 11.44], [-1.7, -1.96, 12.04], [-0.0, -5.96, 13.14], [-1.7, -4.01, 13.74], [0.0, -1.11, 13.97], [0.03, -6.25, 15.85], [-1.65, -3.36, 16.09], [0.01, -1.38, 16.68], [-1.64, -5.42, 17.78], [0.09, -3.42, 18.55], [6.81, -7.3, 18.55], [-6.81, -7.47, 6.58], [1.7, -4.42, 6.78], [-5.11, -9.34, 7.46], [1.7, -6.53, 8.49], [3.4, -4.59, 9.1], [1.7, -1.69, 9.36], [1.7, -6.8, 11.22], [3.41, -3.91, 11.44], [1.7, -1.96, 12.04], [3.41, -5.96, 13.14], [1.7, -4.01, 13.74], [-5.11, -7.91, 13.97], [3.41, -6.26, 15.85], [1.7, -3.35, 16.08], [-5.15, -8.18, 16.66], [1.73, -5.42, 17.81], [3.36, -3.42, 18.52], [-6.89, -7.16, 18.54], [0.0, -7.47, 6.58], [0.0, -11.23, 6.78], [1.7, -9.34, 7.46], [-0.0, -13.33, 8.49], [1.7, -11.39, 9.1], [0.0, -8.49, 9.36], [-0.0, -13.6, 11.22], [1.7, -10.71, 11.44], [0.0, -8.76, 12.04], [-6.81, -5.96, 13.14], [-0.0, -10.81, 13.74], [1.71, -7.92, 13.96], [-6.84, -6.2, 15.82], [-0.02, -10.12, 16.04], [1.72, -8.24, 16.63], [-0.07, -12.12, 17.72], [1.68, -10.25, 18.51], [-0.03, -7.48, 18.5], [-3.41, -7.47, 6.58], [5.11, -4.42, 6.78], [-1.71, -9.34, 7.46], [5.11, -6.53, 8.49], [-1.71, -11.39, 9.1], [-3.41, -8.49, 9.36], [5.11, -6.8, 11.22], [-1.7, -10.71, 11.44], [-3.41, -8.76, 12.04], [6.81, -5.96, 13.14], [-3.41, -10.81, 13.74], [-1.7, -7.92, 13.96], [6.79, -6.23, 15.83], [-3.46, -10.14, 16.06], [-1.75, -8.22, 16.63], [5.06, -5.38, 17.76], [-1.82, -10.26, 18.49], [-3.48, -7.29, 18.51], [0.24, -2.99, 31.82], [0.06, -1.21, 29.6], [-1.36, -2.34, 28.45], [0.27, -2.99, 27.32], [0.08, -1.21, 25.08], [0.23, -2.96, 22.82], [-1.41, -2.33, 21.65], [0.03, -1.26, 20.46], [2.07, -5.42, 31.82], [1.88, -3.64, 29.6], [0.47, -4.77, 28.45], [2.09, -5.42, 27.32], [1.9, -3.64, 25.08], [2.09, -5.4, 22.87], [0.42, -4.75, 21.74], [1.83, -3.69, 20.58], [3.89, -7.85, 31.82], [3.71, -6.06, 29.6], [2.29, -7.2, 28.45], [3.92, -7.85, 27.32], [3.73, -6.07, 25.08], [3.92, -7.84, 22.84], [2.28, -7.17, 21.74], [3.66, -5.99, 20.58], [-2.8, -3.48, 31.82], [5.53, -8.49, 29.6], [4.12, -9.63, 28.45], [-2.77, -3.48, 27.32], [5.55, -8.5, 25.08], [-2.81, -3.47, 22.84], [4.08, -9.63, 21.69], [5.45, -8.48, 20.51], [-5.23, -9.31, 31.82], [-5.42, -7.52, 29.6], [1.68, -1.86, 28.45], [-5.21, -9.31, 27.32], [-5.4, -7.53, 25.08], [-5.21, -9.3, 22.82], [1.68, -1.88, 21.64], [-5.35, -7.55, 20.54], [5.11, -4.93, 31.82], [-3.59, -9.95, 29.6], [3.51, -4.28, 28.45], [5.13, -4.93, 27.32], [-3.57, -9.96, 25.08], [5.15, -4.94, 22.83], [3.51, -4.26, 21.72], [-3.54, -9.97, 20.56], [6.93, -7.36, 31.82], [6.75, -5.58, 29.6], [5.33, -6.71, 28.45], [6.96, -7.36, 27.32], [6.77, -5.58, 25.08], [6.95, -7.36, 22.78], [5.32, -6.69, 21.65], [6.75, -5.53, 20.49], [-4.02, -6.39, 31.82], [-4.2, -4.61, 29.6], [-5.62, -5.74, 28.45], [-3.99, -6.39, 27.32], [-4.18, -4.61, 25.08], [-4.0, -6.41, 22.85], [-5.62, -5.79, 21.68], [-4.22, -4.62, 20.59], [-2.19, -8.82, 31.82], [-2.38, -7.04, 29.6], [-3.79, -8.17, 28.45], [-2.17, -8.82, 27.32], [-2.36, -7.04, 25.08], [-2.14, -8.84, 22.86], [-3.76, -8.19, 21.73], [-2.3, -7.02, 20.67], [-0.37, -11.25, 31.82], [-0.55, -9.47, 29.6], [-1.97, -10.6, 28.45], [-0.34, -11.25, 27.32], [-0.53, -9.47, 25.08], [-0.32, -11.28, 22.81], [-1.93, -10.6, 21.72], [-0.48, -9.45, 20.56], [-7.06, -6.88, 31.82], [1.27, -11.89, 29.6], [-0.14, -13.03, 28.45], [-7.03, -6.88, 27.32], [1.29, -11.9, 25.08], [-7.05, -6.91, 22.78], [-0.15, -13.06, 21.63], [1.31, -11.93, 20.51], [-0.98, -5.9, 31.82], [-1.16, -4.12, 29.6], [-2.57, -5.26, 28.45], [-0.95, -5.9, 27.32], [-1.14, -4.13, 25.08], [-0.96, -5.89, 22.89], [-2.61, -5.27, 21.73], [-1.26, -4.13, 20.58], [0.85, -8.33, 31.82], [0.67, -6.55, 29.6], [-0.75, -7.68, 28.45], [0.88, -8.33, 27.32], [0.68, -6.56, 25.08], [0.89, -8.34, 22.88], [-0.72, -7.69, 21.78], [0.65, -6.49, 20.66], [2.67, -10.76, 31.82], [2.49, -8.98, 29.6], [1.08, -10.11, 28.45], [2.7, -10.76, 27.32], [2.51, -8.98, 25.08], [2.69, -10.79, 22.84], [1.08, -10.13, 21.73], [2.47, -8.94, 20.63]], "relaxed_positions_A": [[3.41, -7.47, 6.58], [-5.11, -4.42, 6.78], [5.11, -9.34, 7.46], [-5.11, -6.53, 8.49], [-3.41, -4.59, 9.1], [3.41, -8.49, 9.36], [-5.11, -6.8, 11.22], [-3.41, -3.91, 11.44], [3.41, -8.76, 12.04], [-3.41, -5.96, 13.14], [3.41, -10.81, 13.74], [5.11, -7.91, 13.96], [-3.4, -6.23, 15.84], [3.46, -10.13, 16.06], [5.16, -8.22, 16.68], [-5.13, -5.34, 17.72], [-3.26, -3.51, 18.59], [3.46, -7.46, 18.56], [6.81, -7.47, 6.58], [-1.7, -4.42, 6.78], [-0.0, -2.54, 7.46], [-1.7, -6.53, 8.49], [-0.0, -4.59, 9.1], [-1.7, -1.69, 9.36], [-1.7, -6.8, 11.22], [0.0, -3.91, 11.44], [-1.7, -1.96, 12.04], [0.0, -5.96, 13.14], [-1.7, -4.01, 13.74], [-0.0, -1.1, 13.97], [0.02, -6.28, 15.85], [-1.63, -3.36, 16.1], [0.0, -1.36, 16.7], [-1.63, -5.43, 17.78], [0.09, -3.47, 18.56], [6.82, -7.3, 18.58], [-6.81, -7.47, 6.58], [1.7, -4.42, 6.78], [-5.11, -9.34, 7.46], [1.7, -6.53, 8.49], [3.4, -4.59, 9.1], [1.7, -1.69, 9.36], [1.7, -6.8, 11.22], [3.41, -3.91, 11.44], [1.7, -1.96, 12.04], [3.41, -5.96, 13.14], [1.7, -4.01, 13.74], [-5.11, -7.9, 13.97], [3.41, -6.28, 15.85], [1.7, -3.35, 16.11], [-5.16, -8.16, 16.69], [1.74, -5.45, 17.81], [3.36, -3.48, 18.52], [-6.9, -7.16, 18.58], [0.0, -7.47, 6.58], [0.0, -11.23, 6.78], [1.7, -9.34, 7.46], [-0.0, -13.33, 8.49], [1.7, -11.39, 9.1], [0.0, -8.49, 9.36], [0.0, -13.6, 11.22], [1.7, -10.71, 11.44], [0.0, -8.76, 12.04], [-6.81, -5.96, 13.14], [0.0, -10.81, 13.74], [1.71, -7.91, 13.95], [-6.83, -6.2, 15.83], [-0.02, -10.11, 16.04], [1.73, -8.24, 16.65], [-0.06, -12.1, 17.74], [1.69, -10.3, 18.56], [0.0, -7.49, 18.53], [-3.41, -7.47, 6.58], [5.11, -4.42, 6.78], [-1.71, -9.34, 7.46], [5.11, -6.53, 8.49], [-1.71, -11.39, 9.1], [-3.41, -8.49, 9.36], [5.11, -6.8, 11.22], [-1.7, -10.71, 11.44], [-3.41, -8.76, 12.04], [6.81, -5.96, 13.14], [-3.41, -10.81, 13.74], [-1.71, -7.9, 13.96], [6.79, -6.24, 15.84], [-3.47, -10.12, 16.08], [-1.74, -8.21, 16.67], [5.07, -5.38, 17.77], [-1.82, -10.32, 18.56], [-3.51, -7.27, 18.54], [0.26, -3.01, 31.88], [0.08, -1.23, 29.66], [-1.34, -2.36, 28.51], [0.29, -3.01, 27.38], [0.09, -1.23, 25.14], [0.24, -2.98, 22.88], [-1.4, -2.35, 21.7], [0.04, -1.27, 20.53], [2.08, -5.44, 31.88], [1.9, -3.65, 29.66], [0.48, -4.79, 28.51], [2.11, -5.44, 27.38], [1.92, -3.66, 25.14], [2.08, -5.42, 22.92], [0.42, -4.76, 21.8], [1.84, -3.71, 20.63], [3.91, -7.87, 31.88], [3.72, -6.08, 29.66], [2.31, -7.22, 28.51], [3.93, -7.87, 27.38], [3.74, -6.09, 25.14], [3.92, -7.86, 22.88], [2.28, -7.19, 21.77], [3.66, -6.02, 20.62], [-2.78, -3.49, 31.88], [5.55, -8.51, 29.66], [4.13, -9.65, 28.51], [-2.76, -3.49, 27.38], [5.57, -8.52, 25.14], [-2.81, -3.48, 22.89], [4.08, -9.65, 21.73], [5.47, -8.51, 20.56], [-5.22, -9.32, 31.88], [-5.4, -7.54, 29.66], [1.7, -1.87, 28.51], [-5.19, -9.32, 27.38], [-5.38, -7.55, 25.14], [-5.21, -9.32, 22.88], [1.68, -1.89, 21.7], [-5.36, -7.55, 20.59], [5.12, -4.95, 31.88], [-3.57, -9.97, 29.66], [3.53, -4.3, 28.51], [5.15, -4.95, 27.38], [-3.56, -9.98, 25.14], [5.14, -4.96, 22.88], [3.51, -4.29, 21.77], [-3.56, -10.01, 20.6], [6.95, -7.38, 31.88], [6.77, -5.6, 29.66], [5.35, -6.73, 28.51], [6.98, -7.38, 27.38], [6.78, -5.6, 25.14], [6.95, -7.38, 22.83], [5.31, -6.72, 21.71], [6.74, -5.56, 20.54], [-4.0, -6.41, 31.88], [-4.18, -4.63, 29.66], [-5.6, -5.76, 28.51], [-3.97, -6.41, 27.38], [-4.16, -4.63, 25.14], [-4.01, -6.43, 22.9], [-5.62, -5.8, 21.74], [-4.22, -4.66, 20.63], [-2.17, -8.84, 31.88], [-2.36, -7.06, 29.66], [-3.77, -8.19, 28.51], [-2.15, -8.84, 27.38], [-2.34, -7.06, 25.14], [-2.15, -8.86, 22.9], [-3.77, -8.21, 21.76], [-2.31, -7.03, 20.7], [-0.35, -11.27, 31.88], [-0.53, -9.48, 29.66], [-1.95, -10.62, 28.51], [-0.32, -11.27, 27.38], [-0.51, -9.49, 25.14], [-0.33, -11.3, 22.85], [-1.94, -10.63, 21.76], [-0.49, -9.47, 20.61], [-7.04, -6.9, 31.88], [1.29, -11.91, 29.66], [-0.12, -13.05, 28.51], [-7.01, -6.9, 27.38], [1.31, -11.92, 25.14], [-7.05, -6.92, 22.84], [-0.15, -13.07, 21.68], [1.31, -11.96, 20.55], [-0.96, -5.92, 31.88], [-1.14, -4.14, 29.66], [-2.56, -5.27, 28.51], [-0.93, -5.92, 27.38], [-1.12, -4.15, 25.14], [-0.97, -5.91, 22.94], [-2.61, -5.28, 21.79], [-1.24, -4.15, 20.64], [0.87, -8.35, 31.88], [0.68, -6.57, 29.66], [-0.73, -7.7, 28.51], [0.89, -8.35, 27.38], [0.7, -6.57, 25.14], [0.89, -8.36, 22.91], [-0.73, -7.71, 21.81], [0.64, -6.5, 20.7], [2.69, -10.78, 31.88], [2.51, -9.0, 29.66], [1.09, -10.13, 28.51], [2.72, -10.78, 27.38], [2.53, -9.0, 25.14], [2.69, -10.8, 22.87], [1.07, -10.15, 21.77], [2.46, -8.96, 20.64]], "largest_force_eV_per_A": 0.017}, "notes_on_the_results": {"warnings": ["TaAs₂ has few states at its Fermi level, which its faces, strain or doping can therefore move, and it's calculated without spin–orbit coupling."]}, "run_times": ["structure search with the learned potential PET-MAD and D3 (202 atoms): 282 s on 16 vCPUs (AMD EPYC).", "r²SCAN+rVV10 relaxation of a slab in our DFT code, 3 runs (90 to 202 atoms): 190 to 729 s each on 16 vCPUs (Intel Xeon).", "r²SCAN+rVV10 single point of a slab in our DFT code (202 atoms): 487 s on 60 vCPUs (Intel Xeon).", "r²SCAN+rVV10 single point of a slab in our DFT code, 2 runs (90 to 112 atoms): 267 to 280 s each on 16 vCPUs (Intel Xeon)."]}